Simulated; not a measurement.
{"formula": "VCo2Zn", "space_group": "Fm-3m", "property": "altermagnetism and spin splitting", "method": {"name": "r²SCAN", "program": "dft", "known_error": "Its classing of a given order agreed with a second analysis for all 137 antiferromagnets in our tests, so it is as sure as the calculated order and structure."}, "notes": ["The remaining notes are on the crystal's structure and ground state.", "r²SCAN can give a metal moments that are too large, or that the real one lacks, and can choose the wrong order."], "caution": "The crystal's structure or ground state is in some doubt; see the notes after the results.", "values": {"is_altermagnet": false, "largest_spin_moment_within_a_sphere_μB": 1.35}, "structure": {"cell": {"a": 5.713}, "sites": [["V", "4a", 0, 0, 0], ["Co", "8c", 0.25, 0.25, 0.25], ["Zn", "4b", 0.5, 0.5, 0.5]], "relaxed_in": "r²SCAN", "starting_structure": "a calculated one from the Materials Project"}, "ground_state": {"method": "r²SCAN", "program": "dft", "energy_above_hull_meV_per_atom": 0, "magnetic_order": "antiferromagnetic"}, "notes_on_the_results": {"notes": ["In the calculated order, spins are opposed in 1/3 of the Co–Co pairs at 2.86 Å and in 2/3 at 4.04 Å. The real crystal's pattern can be another.", "It isn't an altermagnet, since a translation takes one spin's atoms to the other's, which makes the two spins' bands the same at every k-point. None of the orders that were searched is one.", "The remaining notes are on the crystal's structure and ground state.", "In its magnetic order, a distortion strains the crystal by up to 2.8%, which is averaged out in the structure that is given."]}}